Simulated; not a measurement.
{"formula": "Y5C", "space_group": "R-3m", "property": "magnetic ground state among collinear orders", "method": {"name": "r²SCAN", "program": "dft", "known_error": "On metals with no moment on V to Ni or in an f shell in our tests, it told rightly whether a magnet has a net moment or is an antiferromagnet in 4 of 7, gave moments to 7 of 18 that have no magnetic order, and made weak magnets' moments several times too large. Its competing phases and elements may have used one too. Put on one zero, their energies agreed within 0.13 meV per atom in nine of ten, but about one magnetic run in fifty ended in another state."}, "notes": ["The moments are spins alone, and a site's is that within a sphere whose radius is about 0.4 of its atom's shortest bond.", "A label such as Y3 counts that element's sites, in the structure's order.", "r²SCAN can give a metal moments that are too large, or that the real one lacks, and can choose the wrong order."], "caution": "Some of these results are doubtful; see the notes after them.", "values": {"magnetic_order": "antiferromagnetic", "kind_of_order_is_decided_in_this_method": true, "net_moment_μB_per_formula_unit": 0.0, "site_moments_μB": {"Y3": [0.21, -0.21]}, "list_of_orders": [{"order": "the ground state's order (spins opposed in 1/3 of the Y3–Y3 pairs at 6.26 Å and all at 9.25 Å)", "energy_meV_per_magnetic_atom": -41}, {"order": "parallel spins", "energy_meV_per_magnetic_atom": 0}, {"order": "spins opposed in none of the Y3–Y3 pairs at 6.26 Å and all at 9.25 Å (0.2 μB on only 1/3 of the Y)", "energy_meV_per_magnetic_atom": 1.5}, {"order": "no moments", "energy_meV_per_magnetic_atom": 42}]}, "structure": {"cell": {"a": 3.608, "c": 45.516}, "sites": [["Y", "3a", 0, 0, 0], ["Y", "6c", 0, 0, 0.1962], ["Y", "6c", 0, 0, 0.3975], ["C", "3b", 0, 0, 0.5]], "relaxed_in": "r²SCAN", "starting_structure": "a calculated one, made by putting other elements into a structure from the Materials Project or the Crystallography Open Database and relaxing it with the learned potential PET-OMat"}, "ground_state": {"method": "r²SCAN", "program": "dft", "energy_above_hull_meV_per_atom": 31}, "notes_on_the_results": {"notes": ["By their coarse meshes of k-points, the list's energies can be several meV off.", "Spins are parallel out to 3.61 Å, and opposed in all of the Y3–Y3 pairs at 6.20 Å and in none at 6.25 Å. The spins form alternating (001) layers, 5.8 to 9.3 Å apart.", "This is the lowest state found from ten collinear starts. The list's distances and energies, per magnetic atom, are from rougher runs with fewer k-points, on the structure relaxed from parallel spins. With the two compared states relaxed and with the full k-points, this state lies 45 meV per magnetic atom below parallel spins. The atoms that count as magnetic here are 2/5 of the Y."]}}